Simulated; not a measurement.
{"formula": "Rb2CeSnS4", "space_group": "P2/m", "property": "relaxed structure and formation energy", "method": {"name": "r²SCAN+rVV10", "program": "dft", "known_error": "On compounds with a large volume per atom in our tests, it missed measured formation enthalpies by 0.06 eV per atom and volumes by 1.7% on average. Its competing phases and elements may have used any of our builds. Put on one zero, their energies agreed within 0.13 meV per atom in nine of ten, but about one magnetic run in fifty ended in another state."}, "notes": ["A learned potential took the relaxation's first steps, and DFT finished it. No distortion of lower symmetry was looked for, except any that an order of spins or orbitals brings, so the crystal may be unstable against one.", "The values with spin–orbit coupling rest on a further run, with no atom moved. All the others leave it out.", "The hull is built from a list of measured and predicted phases of these elements, in the same method. Most of those were relaxed by a learned potential and then loosely by DFT, which in a few left the potential's cell as it was.", "A label such as Rb1 counts that element's sites, in the structure's order.", "The formation energy is relative to bcc Rb, fcc Ce, grey Sn and orthorhombic S₈.", "Our list of phases has no other structure of this formula, so none was compared.", "r²SCAN leaves the 4f electron of trivalent Ce at the Fermi level, which can make an insulator a metal. A partly filled 4f shell has several states in r²SCAN, and a calculation can end in one that is up to 0.1 eV per atom above the lowest.", "Its two gaps alone don't show whether spin–orbit coupling has inverted the bands.", "With spin–orbit coupling a gap in r²SCAN+rVV10 is usually too narrow, unless the bands are inverted, so it needn't be nearer the real one than the gap without."], "caution": "Some of these results are doubtful; see the notes after them.", "structure": {"cell": {"a": 7.29, "b": 4.16, "c": 7.836, "beta": 107.29}, "sites": [["Rb", "1a", 0, 0, 0], ["Rb", "1e", 0.5, 0.5, 0], ["Ce", "1f", 0, 0.5, 0.5], ["Sn", "1g", 0.5, 0, 0.5], ["S", "2m", 0.2222, 0, 0.6938], ["S", "2n", 0.2516, 0.5, 0.3057]], "relaxed_in": "r²SCAN+rVV10", "before_relaxation": {"source": "a calculated one from the Alexandria database", "space_group": "P2/m", "cell": {"a": 7.364, "b": 4.215, "c": 7.927, "beta": 107.35}, "sites": [["Rb", "1a", 0, 0, 0], ["Rb", "1e", 0.5, 0.5, 0], ["Ce", "1f", 0, 0.5, 0.5], ["Sn", "1g", 0.5, 0, 0.5], ["S", "2m", 0.2189, 0, 0.6915], ["S", "2n", 0.2493, 0.5, 0.3072]]}}, "values": {"formation_energy_eV_per_atom": -1.488, "energy_above_hull_meV_per_atom": 63, "cohesive_energy_eV_per_atom": 4.21, "band_gap_eV": 0.28, "gap_is_direct": false, "least_direct_gap_eV": 0.31, "density_g_per_cm3": 4.08, "volume_Å3_per_atom": 28.36, "magnetic_order": "none", "formation_energy_with_spin_orbit_eV_per_atom": -1.487, "band_gap_with_spin_orbit_eV": 0.14, "least_direct_gap_with_spin_orbit_eV": 0.19, "dimensions_of_bonding": 3, "is_polar": false, "nearest_neighbours_Å": {"Ce–S": 2.71, "Sn–S": 2.87, "Rb–S": 3.27}, "neighbours": {"Rb1": "6 S (2 at 3.27 and 4 at 3.29 Å) [RbS₆ octahedron, angles 76 to 104°]", "Rb2": "6 S (4 at 3.36 and 2 at 3.40 Å) [RbS₆ octahedron, angles 76 to 104°]", "Ce": "6 S (2 at 2.71 and 4 at 2.79 Å) [CeS₆ octahedron, angles 84 to 96°]", "Sn": "6 S (2 at 2.87 and 4 at 2.88 Å) [SnS₆ octahedron, angles 81 to 99°]", "S1": "2 Ce at 2.79 Å, 1 Sn at 2.87 Å and 3 Rb (1 at 3.27 and 2 at 3.36 Å)", "S2": "1 Ce at 2.71 Å, 2 Sn at 2.88 Å and 3 Rb (2 at 3.29 and 1 at 3.40 Å)"}, "lowest_mixture_of_other_formulas": [{"formula": "RbCeS2", "space_group": "R-3m", "share_of_atoms": 0.5, "formation_energy_eV_per_atom": -2.128, "structure_is_from": "the Materials Project"}, {"formula": "RbSnS2", "space_group": "Pnma", "share_of_atoms": 0.5, "formation_energy_eV_per_atom": -0.974, "structure_is_from": "Alexandria"}], "energy_above_that_mixture_meV_per_atom": 63}, "notes_on_the_results": {"notes": ["With a gap as narrow as this crystal's, r²SCAN+rVV10 can put the wrong valley lowest, as it does in Ge.", "Through its 6 S, Ce shares edges with 2 Ce and 4 Sn. Through its 6 S, Sn shares edges with 4 Ce and 2 Sn. That count leaves out Rb.", "No lower state came from starting with parallel or opposed spins.", "The band gap is indirect, from the zone-boundary point k = (0.5, 0, 0) to the zone-boundary point k = (0, 0.5, 0.5). The least direct gap lies at the zone-boundary point k = (0, 0.5, 0.5). Here k is in the reciprocal axes of the conventional cell.", "In r²SCAN+rVV10, a gap as narrow as this crystal's is often half the real one, or less.", "Its Ce comes out tetravalent, with no moment, which is doubtful in a compound without N, O, F or Cl: in our tests Ce was trivalent in all 30 such compounds that had a gap and a measured structure, though most of their formulas ask for that. So the real crystal, if it exists, may have moments on Ce, and then a narrower gap or none, whatever the method's usual error."]}, "run_times": {"relaxation_and_ground_state": ["The learned potential PET-MAD, first guess at the structure, which DFT may not use (8 atoms): 10 s on 4 vCPUs (AMD EPYC).", "r²SCAN+rVV10 single point, 10 runs (8 atoms): from 4 s (48 k-points, light settings) to 11 s (48 k-points, spin-polarised) on 4 vCPUs, summing to 66 s.", "r²SCAN+rVV10 single point, 8 runs: from 4 s (16 atoms, 3×3×3 k-mesh, spin-polarised, light settings) to 9 s (16 atoms, 24 k-points, spin-polarised, light settings) on 16 vCPUs, summing to 49 s.", "r²SCAN+rVV10 relaxation (8 atoms, 80 k-points, 5 steps): 13 s on 16 vCPUs (Intel Xeon).", "r²SCAN+rVV10 single point with band energies, 2 runs (8 atoms, 96 k-points): 4 s (bands at 182 k-points) and 4 s (bands at 54 k-points) on 16 vCPUs (AMD EPYC).", "r²SCAN+rVV10+SOC single point with band energies, 2 runs (8 atoms, 54 k-points): 5 s (bands at 12 k-points) and 9 s (with a search for the band edges over many further k-points) on 16 vCPUs.", "Together these used 27 vCPU-minutes."]}}